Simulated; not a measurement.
{"formula": "MnNi7As2Te2", "space_group": "I4/mmm", "property": "magnetocrystalline anisotropy and orbital moments", "method": {"name": "r²SCAN with spin–orbit coupling, in the projected form, by second variation, summed by tetrahedra", "program": "dft", "known_error": "On 20 ferromagnetic metals in our tests, given their measured structures and orders, it had the measured easy direction for 16 and the anisotropy constant within a factor of two for 10, but another order can reverse its sign. r²SCAN has no unique form for spins that can tilt. On 60 random magnets with small cells, in the DFT code but with smearing, older PAW data and coarser k-meshes, the spin–orbit part in its multicollinear form, which we trust less, differed from the projected form's by a median of 21%, and had the other sign for 6. In the projected form, second variation came within 10% of self-consistent runs for 56 of the 58 of those that had both."}, "notes": ["The anisotropy is for 0 K, and includes the dipolar energy. We haven't tested the orbital moments against measurements.", "An element's sites are numbered as they come in the structure.", "The remaining notes are on the crystal's structure and ground state.", "r²SCAN can give a metal moments that are too large, or that the real one lacks, and can choose the wrong order."], "caution": "Some of these results are doubtful; see the notes after them.", "values": {"anisotropy_constant_MJ_per_m3": -0.18, "anisotropy_energy_meV_per_magnetic_atom": -0.21, "easy_plane_at_right_angles_to": "c", "direction_is_clear_of_the_k_point_error": true, "field_that_turns_it_out_of_the_plane_T": 1.6, "spin_magnetisation_T": 0.28, "orbital_moments_μB": {"spins along c": {"Mn": 0.017, "Ni1": 0.028, "Ni3": 0.003}, "spins along a": {"Mn": 0.014, "Ni1": 0.017, "Ni3": 0.001}}}, "structure": {"cell": {"a": 3.65, "c": 27.556}, "sites": [["Mn", "2a", 0, 0, 0], ["Ni", "2b", 0, 0, 0.5], ["Ni", "4e", 0, 0, 0.3009], ["Ni", "8g", 0, 0.5, 0.0635], ["As", "4e", 0, 0, 0.3855], ["Te", "4e", 0, 0, 0.2073]], "relaxed_in": "r²SCAN", "starting_structure": "a calculated one from the Alexandria database"}, "ground_state": {"method": "r²SCAN", "program": "dft", "energy_above_hull_meV_per_atom": 81, "magnetic_order": "ferromagnetic"}, "notes_on_the_results": {"notes": ["Spin–orbit coupling is added to the collinear state by second variation. In r²SCAN the spin moments within atomic spheres are Mn 3.66, Ni1 0.42, Ni3 0.16, As −0.03 μB. The magnetic atoms are taken to be those of Mn.", "The spins lie in the plane at right angles to c. Along c they cost 0.208 meV per magnetic atom more, so K = −0.182 MJ/m³, to within about 0.027 from the k-points and how they are summed.", "In meV per magnetic atom, the energy along a less that along c is made of −0.035 from spin–orbit coupling in second variation with smearing, −0.062 from removing the smearing and −0.112 from the dipolar fields between the atoms (without a sample's shape). Half the change in each element's spin–orbit energy is Mn +0.070, Ni −0.029, As −0.042, Te −0.034. That splits what two elements cause together equally between them, and would add up to the first part if second order were exact. The shares leave out what removing the smearing adds, so they are at best a rough guide to which element causes the anisotropy.", "Orbital moments are means over a site's atoms, projected on orthogonalised (Löwdin) atomic orbitals, in second variation, and positive where parallel to the atom's spin.", "As a magnet it has no easy axis, and so no magnetic hardness.", "The elements' parts nearly cancel, so second variation may be far off a self-consistent result.", "The dipolar part is summed over the spin density of the run without spin–orbit coupling. It leaves out each atom's field on itself, taking an atom to be all the points that lie nearest to it.", "In its projected form, r²SCAN sees the spin density only along the direction that is being tested, so a tilt of the spins away from that direction has no exchange field.", "The finest k-mesh has 1,600 points. The directions' energies are summed on it by tetrahedra, which have no smearing but converge more slowly with the k-mesh. The density, the spin and orbital moments and the elements' shares have a Gaussian smearing of 0.1 eV. The PAW data and the cutoff, of 528 eV, are the defaults of the DFT code."]}, "run_times": {"this_property": ["r²SCAN single point (12 atoms, 200 k-points, spin-polarised): 23 s on 4 vCPUs (Intel Xeon).", "NumPy and SciPy, dipolar sum over the spin density: 6 s on 4 vCPUs (Intel Xeon).", "r²SCAN single point with force-theorem magnetic anisotropy, continued from the converged state, 2 runs (12 atoms, 200 k-points, spin-polarised): 86 s and 3.3 min (1,600-point k-mesh for the non-self-consistent bands) on 4 vCPUs (Intel Xeon).", "Together these used 21 vCPU-minutes."]}}